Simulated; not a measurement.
{"formula": "BaCuInF7", "space_group": "C2/c", "property": "magnetic ordering temperature, exchange couplings and magnons", "method": {"name": "r²SCAN+U (U = 3 eV on Cu) fit to collinear orders' energies, with a classical Monte Carlo", "program": "The DFT code and UppASD 6.0.2", "known_error": "Our tests had too few crystals with such spins to give its error."}, "notes": ["These values belong to the calculated collinear order, which may well not be the real one, and another order would have others.", "The couplings are from the energies of collinear orders, with the relaxed crystal held. 16 runs were made, in cells of up to 40 atoms. The k-meshes have 16 to 32 points.", "The Curie–Weiss temperature is much rougher than an ordering temperature, and can have the wrong sign where couplings compete.", "With the same couplings, quantum spins S would have mean-field and Curie–Weiss temperatures (S + 1)/S times as large as these classical ones.", "With a U the couplings and magnons may still be too strong. Classical spins order too low, which can hide that in the temperature.", "The remaining notes are on the crystal's structure and ground state.", "In our tests on five chlorides and bromides, the gap in r²SCAN with a U was up to 1.5 eV too narrow. We have tested no fluoride, whose gap may be several eV too narrow.", "r²SCAN+U can choose the wrong magnetic order, or give one to a crystal that really has none."], "caution": "Some of these results are doubtful; see the notes after them.", "structure": {"cell": {"a": 9.596, "b": 9.586, "c": 7.736, "beta": 127.08}, "sites": [["Ba", "4e", 0, 0.3887, 0.25], ["Cu", "4c", 0.25, 0.25, 0], ["In", "4a", 0, 0, 0], ["F", "4e", 0, 0.8992, 0.25], ["F", "8f", 0.1159, 0.3845, 0.0106], ["F", "8f", 0.1422, 0.1527, 0.4948], ["F", "8f", 0.2265, 0.1222, 0.1816]], "relaxed_in": "r²SCAN+U (U = 3 eV on Cu)", "starting_structure": "a calculated one from the Materials Project"}, "values": {"curie_temperature_K": null}, "ground_state": {"method": "r²SCAN+U", "program": "dft", "energy_above_hull_meV_per_atom": 9, "magnetic_order": "ferromagnetic", "kind_of_order_is_decided_in_this_method": false}, "notes_on_the_results": {"notes": ["Without a U, this fit gave KCuF₃ five times its measured temperature, so with spins on Cu none of the figures below is given as a value.", "They are fitted to E = −Σ J e·e over pairs of unit vectors, so a positive J favours parallel spins. There are 7 couplings, out to 7.8 Å, which take in those of longer bonds. Of the couplings, 1 is too small to tell from none, and taken as none. The fit misses the energies by 0.00 meV per spin, where those energies span 0.24 meV per spin. The spins are Cu 1.0 μB, by the orders' net moments. One of the orders lies 0.19 meV per spin below the calculated order.", "The chief couplings in meV, each with the first atom's number of such neighbours: Cu–Cu +0.01 (2 at 3.95 Å), +0.02 (4 at 6.16 Å), −0.10 (2 at 6.78 Å), +0.01 (2 at 6.78 Å), 0.00 (2 at 7.74 Å), −0.01 (2 at 7.77 Å).", "All of one atom's couplings add up to: Cu −0.13 meV.", "Cooled in UppASD, the model ends in another collinear order, 0.19 meV per spin below this order. In that state the Cu–Cu pairs at 6.78 Å that are parallel in this order have a mean cosine of −1.00, and the Cu–Cu pairs at 7.77 Å that are parallel in this order have a mean cosine of −1.00.", "In a classical Monte Carlo (UppASD) the cooled state orders at 0.55 K, against 0.99 K in mean field. That state isn't the collinear order that was calculated. The Curie–Weiss temperature is −0.51 K.", "The remaining notes are on the crystal's structure and ground state.", "The magnetic order is undecided, since the lowest states are too close to rank with confidence.", "The gap depends on the order: in r²SCAN+U and on the same k-points, another state, with opposed spins and no net moment, has a gap that is 0.13 eV wider."]}, "run_times": {"this_property": ["r²SCAN+U single point, 15 runs (spin-polarised): from 15 s (40 atoms, 16 k-points) to 30 s (40 atoms, 24 k-points) on 16 vCPUs, summing to 5.8 min.", "r²SCAN+U single point (20 atoms, 32 k-points, spin-polarised): 29 s on 4 vCPUs (AMD EPYC).", "UppASD, classical Heisenberg Monte Carlo temperature scan with the model's ground state (2 spins and 14 couplings per cell, supercells of some thousands of spins): 23 s on 16 vCPUs (Intel Xeon).", "Together these used 1.7 vCPU-hours."]}}